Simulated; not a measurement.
{"property": "binding of a point defect to a dislocation", "host": "InP", "host_structure": "zinc-blende", "dislocation": "perfect screw dislocation", "burgers_vector": "1/2⟨110⟩, 4.18 Å long", "line": "⟨110⟩", "form": "glide set, reconstructed with a double period, which in r²SCAN lies 0.01 eV/Å above the lowest form found", "defect": "C in place of P", "series": ["Substitutes for P, and its vacancy, at the perfect screw dislocation (glide set) in InP, by defect", "C in place of P at the dislocations of InP, by dislocation"], "definition": "The defect's energy in the perfect crystal less that at its best place found at the core, each over the same cell without it, so that a positive value means attraction. The defect is defined by the atoms added and removed, and may take any shape. The main value has the Fermi level at the middle of each method's own gap, and on each side the charge that HSE06 makes stable there, among those found. The cores' own bands keep their filling.", "cell": "A periodic cell of 576 atoms, 16.7 Å long along the line, has two straight dislocations of opposite sign. Each lies 20 Å from the nearest other, and the cell was strained to cancel its mean stress, except along the line. They were begun undissociated, and the cell is too small for widely split partials. One dislocation takes the defect.", "method": "Plane-wave PAW DFT in our DFT code, at 0 K, with no vibrations or spin–orbit coupling. Every run has a cutoff of 330 eV (the middle of its fade, and below the program's default for many elements) and Gaussian smearing of 0.01 eV. r²SCAN relaxed the structures, at its own lattice. The values in HSE06 and a dielectric-dependent r²SCAN hybrid (10.3% exact exchange, which is 1/ε∞ in r²SCAN) are single points on those. Each supercell's energy follows our DFT code's search for lower electronic states, magnetic ones included. The reference is a perfect supercell of 576 atoms with the same length along the line. Forces are under 0.02 eV/Å, at the k-point (¼, ¼, ¼). Charged cells have Kumagai and Oba's correction, with r²SCAN's static permittivity (a mean of 12.7), and the two cells are aligned by the potential at the atoms farthest from the cores. A charge counts only where our own test finds its carriers bound to the defect, and not spread through the cell or along a core. A carrier that only a hybrid's own relaxation would trap is missed.", "search": "At the core the learned potential PET-MAD made 62 relaxations, from unlike sites and from random leaps. At each charge of the main search another learned potential relaxed 42 starts. DFT relaxed 33 structures: the lowest of those and some sites picked for their strain or bonding, and at other charges its own lowest and some with a bond opened. The perfect crystal was searched likewise, with 3 in DFT.", "known_errors": "This kind of calculation missed its small check against measurements. In Si, r²SCAN binds neutral O 44% and neutral B 90% more strongly than measured, and neutral Au 53% more weakly, though measurements average over sites. A weaker check of sites, mostly against images of nitride alloys, passed with 9 of 10: in eight cases in GaN, AlN and diamond (four from one experiment) r²SCAN puts the solute on the observed side of the core, as its size alone would, and in GaN it picks the dislocation that gathers more Al, but not the one that gathers more Mg. Binding energies in other hosts, and the charge levels, are unchecked. In 15 repeats, a cell with 1.8 times the atoms changed r²SCAN's binding by 0.025 eV (3%) on average, and by up to 0.08 eV (20%) for a charged dopant in GaAs. In 5, a longer line changed it by 0.016 eV (1%) on average. In 29 random cases, two searches from different seeds, one twice as wide and neither with exchanges of atoms, gave main values within 0.05 eV in 25. For a vacancy and an interstitial in SiC they differed by 0.6 and 0.7 eV (19 and 66%). In 6 cases the energy at some charge differed by over 0.1 eV, so the other charges and the levels are less sure. On 67 bindings in 14 semiconductors, r²SCAN in VASP differed by 0.024 eV (2%) on average, and at most by 0.18 eV (43%), for Cu in InP. That leaves out five in which VASP ended in another spin state, and those in which it gave no value. In 58 tests of r²SCAN, PBEsol and RPBE on small cells, these settings gave forces within 0.5% of those at 600 eV with the default cores.", "doubts": ["Some of these results are doubtful; see the notes after them."], "charge": {"at_the_core": 1, "in_the_perfect_crystal": -1}, "binding_energy_eV": {"r²SCAN": 0.23, "HSE06": 0.54, "dielectric-dependent r²SCAN hybrid": 0.33}, "agreement": "All find attraction. They span 0.31 eV, or 85% of their mean size.", "by_charge": {"+3": {"r²SCAN at the core": "1 P + 3 In at 1.86–2.35 Å, 0.0 μB, but not stable while the clean core is neutral, so the core itself may hold these carriers", "r²SCAN in the perfect crystal": "not calculated"}, "+2": {"r²SCAN at the core": "1 P + 2 In at 1.77–2.24 Å, 1.0 μB, but not stable while the clean core is neutral, so the core itself may hold these carriers", "r²SCAN in the perfect crystal": "not calculated"}, "+1": {"r²SCAN at the core": "1 P + 3 In at 1.88–2.39 Å, 0.0 μB", "r²SCAN in the perfect crystal": "leaves holes in a band"}, "0": {"r²SCAN at the core": "1 P + 3 In at 1.88–2.38 Å, 1.0 μB", "r²SCAN in the perfect crystal": "leaves holes in a band"}, "−1": {"r²SCAN at the core": "4 In at 2.18–2.23 Å, 0.0 μB", "r²SCAN in the perfect crystal": "4 In at 2.22 Å, 0.0 μB", "binding_eV": {"r²SCAN": 0.19, "HSE06": 0.2}}}, "charge_levels": {"about": "Transitions between the charges that count, in eV above the perfect crystal's valence edge, so with no shallow, hydrogen-like ones. HSE06 has only the charges that r²SCAN makes stable, or nearly so, in or near its gap, at the core or in the crystal. The core's are given only within the window in which the clean core stays neutral, as judged by the clean array's bands and by opening a bond to trap two carriers.", "r²SCAN": {"crystal's_gap": 1.03, "in_the_perfect_crystal": "none found", "window": [0.25, 0.93], "at_the_core": {"+1/−1": 0.54}, "binding_eV_with_the_Fermi_level_at_the_window's_ends": [0.76, 0.19]}, "HSE06": {"crystal's_gap": 1.36, "in_the_perfect_crystal": "none found", "window": [0.55, 1.25], "at_the_core": {"+1/−1": 0.85}, "binding_eV_with_the_Fermi_level_at_the_window's_ends": [0.8, 0.2]}}, "by_place": {"about": "r²SCAN's binding at each unlike place that it relaxed, with the charge −1 there and in the perfect crystal.", "columns": ["x from the core's middle (Å)", "y", "the clean site's volume (% over the crystal's)", "nearest atoms", "binding (eV)"], "rows": [[4.0, -0.2, -4.2, "4 In at 2.18–2.23 Å", 0.19], [1.5, -3.7, -3.9, "4 In at 2.19–2.23 Å", 0.18], [0.4, -0.3, -4.1, "1 P + 3 In at 1.88–2.35 Å", 0.05], [0.4, -0.3, -3.9, "1 P + 3 In at 1.88–2.34 Å", 0.04], [-10.6, -10.3, 0.0, "4 In at 2.22 Å", 0.0, "between the dislocations"], [-1.3, 3.4, 3.9, "4 In at 2.21–2.25 Å", -0.25]]}, "structures_in_r²SCAN": {"about": "Of the main states. Atoms are given in Å from the guest, with z along the line, and at the core y normal to {111}. The crystal's nearest neighbours are 2.56 Å apart. A Löwdin charge depends on its basis, and suits only a comparison of the two places.", "clean_core": {"period_ang": 8.35, "in_8.35_ang_of_line": {"rings_of_3_4_5_or_7_atoms": {"5": 4, "7": 8}, "atoms_without_their_four_usual_neighbours": {"In bonded to 1 In and 3 P": 2, "P bonded to 3 In and 1 P": 2}}, "shortest_and_longest_bonds_ang": {"In–P": [2.52, 2.69], "P–P": [2.26, 2.26], "In–In": [2.95, 2.95]}, "least_and_greatest_bond_angle_deg": [90, 128]}, "at_the_core": {"ang_from_the_core's_middle": 0.5, "clean_site's_Voronoi_volume_percent_over_the_crystal's": -3.9, "clean_site's_neighbours": {"In": 3, "P": 1}, "electron's_potential_energy_at_the_clean_site_over_the_far_atoms'_eV": -0.5, "nearest_atoms": "1 P + 3 In at 1.88–2.39 Å", "ang_off_its_site": 0.2, "host_atoms_that_moved_over_0.3_bonds": 2, "Lowdin_charge_e": -0.77, "moment_added_to_the_cell_muB": 0.0, "charge_correction_eV": 0.06, "atoms": ["C 0.00 0.00 0.00", "P 0.03 0.05 -1.88", "In -1.71 1.16 0.67", "In -0.13 -2.19 0.59", "In 1.89 0.88 1.17", "In 2.29 1.02 -2.58", "P 3.57 0.09 -0.61", "P 1.16 -3.37 -1.26", "In -0.13 -2.31 -3.20", "P -2.54 -3.08 0.07", "In -1.62 1.22 -3.51", "P -1.62 3.68 0.69", "P -3.91 0.28 1.56", "P 0.97 -3.02 2.86", "In 3.52 -2.44 -0.98", "P 1.97 3.41 2.13", "In 0.82 4.47 0.17", "P 2.07 3.54 -1.98"]}, "in_the_perfect_crystal": {"nearest_atoms": "4 In at 2.22 Å", "ang_off_its_site": 0.0, "host_atoms_that_moved_over_0.3_bonds": 0, "Lowdin_charge_e": -0.84, "moment_added_to_the_cell_muB": 0.0, "charge_correction_eV": 0.05, "atoms": ["C 0.00 0.00 0.00", "In 2.09 0.74 0.00", "In 0.00 -2.22 0.00", "In -1.04 0.74 -1.82", "In -1.05 0.74 1.82", "P 1.18 -3.35 2.04", "P -2.35 -3.35 0.00", "P -3.54 0.01 -2.06", "P 1.18 -3.35 -2.04", "P -3.54 0.01 2.06", "P 3.55 0.01 2.04", "P 2.38 3.33 0.00", "P -1.19 3.33 2.06", "P 3.55 0.01 -2.04", "P -1.19 3.33 -2.06", "P -0.02 0.01 4.10", "P -0.02 0.01 -4.11"]}}, "notes_on_the_results": {"doubts": ["Atoms over two bonds from the defect moved by up to 1.1 Å, so the core has shifted or been rebuilt, and the value holds for one defect in each 17 Å of line."]}, "run_times": ["r²SCAN relaxation of the host alone in the dipole's cell, with a search for lower electronic states, in our DFT code (576 atoms): 54 s on one H200.", "a search of a defect's sites and shapes, with the learned potential PET-MAD, 2 runs (576 atoms): 222 to 310 s each on 16 vCPUs (AMD EPYC).", "r²SCAN relaxation of the defect in the dipole's cell, with a search for lower electronic states, in our DFT code, 33 runs (576 atoms): 51 to 286 s each on one H100.", "relaxations with a learned potential, and not DFT, 8 runs (576 atoms): 2 to 13 s each on one shared H100.", "r²SCAN relaxation of the host after the guest has left, in the dipole's cell, with a search for lower electronic states, in our DFT code, 5 runs (576 atoms): 57 to 86 s each on one H100.", "HSE06 single point of the defect in the dipole's cell, with a search for lower electronic states, in our DFT code, 3 runs (576 atoms): 122 to 125 s each on one H100.", "HSE06 single point of the host alone in the dipole's cell, with a search for lower electronic states, in our DFT code (576 atoms): 109 s on one H200.", "r²SCAN relaxation of carriers that the clean core traps, in the dipole's cell, with a search for lower electronic states, in our DFT code, 3 runs (576 atoms): 59 to 450 s each on one H200.", "r²SCAN relaxation of carriers that the clean core traps, in the dipole's cell, with a search for lower electronic states, in our DFT code (576 atoms): 65 s on one H100.", "HSE06 single point of carriers that the clean core traps, in the dipole's cell, with a search for lower electronic states, in our DFT code, 2 runs (576 atoms): 107 to 114 s each on one H200.", "dielectric-dependent r²SCAN hybrid single point of the defect in the dipole's cell, with a search for lower electronic states, in our DFT code (576 atoms): 167 s on one H100.", "dielectric-dependent r²SCAN hybrid single point of the host alone in the dipole's cell, with a search for lower electronic states, in our DFT code (576 atoms): 151 s on one H100.", "r²SCAN relaxation of the host alone in the perfect supercell, with a search for lower electronic states, in our DFT code (576 atoms): 46 s on one H100.", "r²SCAN relaxation of the defect in the perfect supercell, with a search for lower electronic states, in our DFT code, 3 runs (576 atoms): 51 to 104 s each on one H100.", "HSE06 single point of the defect in the perfect supercell, with a search for lower electronic states, in our DFT code (576 atoms): 135 s on one H100.", "HSE06 single point of the host alone in the perfect supercell, with a search for lower electronic states, in our DFT code (576 atoms): 111 s on one H200.", "dielectric-dependent r²SCAN hybrid single point of the defect in the perfect supercell, with a search for lower electronic states, in our DFT code (576 atoms): 164 s on one H100.", "dielectric-dependent r²SCAN hybrid single point of the host alone in the perfect supercell, with a search for lower electronic states, in our DFT code (576 atoms): 148 s on one H200."]}